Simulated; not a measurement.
{"formula": "SrLa3In4", "space_group": "P4/mmm", "property": "optical response and colour of a metal", "method": {"name": "r²SCAN", "program": "dft", "known_error": "In our tests on 21 metals, its reflectance near 633 nm missed the measured one by 4 percentage points in the median, but by 19 to 28 in copper, TiN and AuAl₂, and in an earlier test by 38 in VN."}, "notes": ["The spectrum is that of independent particles, without local fields or spin–orbit coupling. The free electrons' damping isn't calculated, but taken as 0.1 eV. The transitions between bands are smeared by 0.1 eV, and their lifetimes, which would smooth peaks and dips, are left out.", "A reflectance is a flat surface's at normal incidence, and the colour is that of its mirror reflection in daylight. They and ε are means over polarisations. The film is free-standing and has that mean ε, and the sunlight is AM1.5G. The sphere is far smaller than the wavelength, and a value for a range is a mean over photon energy.", "r²SCAN misplaces the f levels of La, so the transitions from or to them are unreliable.", "The lowest plasmon is taken as the first energy at which ε₁ rises through zero with an ε₂ under 2, or under 5 if that zero is sharp. The strongest peak of energy loss can lie far higher. Over 8 eV ε₁ often grazes zero, so the plasmon can be many eV wide, and another zero could have counted. Its energy hasn't been tested against measurement."], "values": {"unscreened_plasma_energy_of_free_electrons_eV": 3.39, "least_unscreened_plasma_energy_over_polarisations_eV": 3.29, "polarisation_of_plasmon_and_onset": "none, as they are those of the mean ε", "lowest_plasmon_eV": 10.31, "interband_onset_eV": null, "reflectance_percent": {"450 nm": 58, "550 nm": 65, "633 nm": 62, "650 nm": 61}, "permittivity_at_633_nm": {"ε1": -6.0, "ε2": 26}, "interband_ε2": {"0.5 eV": 16, "0.75 eV": 27, "1 eV": 34, "1.25 eV": 35, "1.5 eV": 31, "2 eV": 25, "3 eV": 7.8, "5 eV": 4.6}, "plasmonic_quality_−ε1/ε2_at_633_nm": 0.23, "colour_CIELAB": {"L*": 84, "a*": -4, "b*": 5, "C*": 6}, "sunlight_absorbed_by_an_opaque_piece_percent": 40, "daylight_through_a_10_nm_film_percent": 22, "width_of_hyperbolic_range_eV": 0.0, "absorption_of_a_small_sphere_in_water_um2_per_um3": {"400 to 700 nm": 20, "700 to 1350 nm": 4.3}, "mean_interband_ε2_from_800_to_2500_nm": 30}, "structure": {"cell": {"a": 5.61, "c": 8.005}, "sites": [["Sr", "1a", 0, 0, 0], ["La", "1b", 0, 0, 0.5], ["La", "1c", 0.5, 0.5, 0], ["La", "1d", 0.5, 0.5, 0.5], ["In", "4i", 0, 0.5, 0.2516]], "relaxed_in": "r²SCAN", "starting_structure": "a calculated one from the Alexandria database"}, "ground_state": {"method": "r²SCAN", "program": "dft", "energy_above_hull_meV_per_atom": 31, "magnetic_order": "none"}, "notes_on_the_results": {"notes": ["The free electrons' plasma energy is 3.39 eV (3.3 across c and 3.6 along c). The mean ε₁ first rises through zero at 0.58 eV, but with an ε₂ of 24 that is too damped to count as a plasmon. The lowest zero that is sharp, or has little loss, is the plasmon at 10.31 eV.", "Up to 8 eV, the mean ε₂ of the transitions between bands has a local peak of 36 at 1.2 eV. It is already over 1 at 0.3 eV, the lowest energy that is looked at, so no onset is given. A clear window, in which it stays under 1 just above the plasmon, is looked for only where the plasmon lies under 5 eV.", "The absorption of a small sphere of it in water has no strong, clear peak between 0.5 and 5 eV, but rises to 95 μm² per μm³ by 5 eV. The sphere's plasmon needs ε₁ near −3.5 and a small ε₂."]}, "run_times": {"this_property": ["r²SCAN single point with independent-particle optics (8 atoms, 256 k-points, 157 bands, k·p interpolation between the k-points): 1.9 min on 4 vCPUs (AMD EPYC)."]}}